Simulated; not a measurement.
{"material": "amorphous Dy₀.₉Hf₀.₁O₁.₅₅ on GaP", "family": "amorphous insulators on silicon, germanium and other cubic channels", "design": {"channel": "GaP", "host": "Dy", "guest": "Hf", "share": 0.1, "nitrogen": 0}, "what": "band alignment of amorphous Dy₀.₉Hf₀.₁O₁.₅₅ and GaP(001), as the mean of 10 stacks", "method": "A stack is periodic, with two abrupt interfaces on GaP(001), and has no native oxide, interlayer, hydrogen or fixed charge. Both of the channel's faces end in Ga. The insulator has just enough extra anions to take the electrons of the faces' cut bonds. The insulator was melted and quenched between the faces by the learned potential PET-MAD, with every mass set to 25 u, under restraints that keep the channel whole, its back bonds free of anions, the anions apart and the film unpolarised. Then r²SCAN relaxed it for up to about eight steps at one k-point, with the channel's inner planes held, and lined up the two sides by the potentials at their atoms. The insulator's edges are medians over 6 cells of the glass alone, which PET-MAD quenched and r²SCAN relaxed. They are from PBE0 with 1/ε∞ of exact exchange, in one snapshot of PET-MAD's zero-point and 300 K vibrations. The channel's edges are HSE06's at r²SCAN's lattice, with the valence edge raised as spin–orbit coupling raises r²SCAN's. The code is our DFT code, but for the channel's lattice and spin–orbit shift and the glass's ε∞, which are VASP's. The optical permittivity is from r²SCAN in VASP.", "check_against_measurements": {"summary": "This method failed its check, against internal photoemission from one group on 12 channels and photoemission from seven groups on silicon. Between channels, a change in the insulator's conduction edge over the channel's valence edge was 0.68 eV off (root mean square), where 0.5 was allowed and predicting no change gives 0.70. A change of insulator was 0.69 eV off for electrons, against 0.64, and 0.87 for holes, against 0.92. Without silica, both were about twice as far off as predicting no change. Against internal photoemission, the conduction edges of insulators other than silica lay 0.5 eV too low on silicon, on average, and 0.5 eV too high on germanium. Barriers for holes were 0.7 eV too high on average, and Al₂O₃'s and HfO₂'s on silicon 0.9 to 2.3 eV too high. Nine of the alloy channels weren't compared, SiGe among them. The channel's gap, which the barrier for electrons subtracts, is unchecked, as are the density, the permittivity and the bonds.", "properties": {}}, "known_limit": "Where our DFT code holds a lanthanide's 4f shell in the core, it uses pslibrary's PAW files with an added f projector. That projector was set by agreement with VASP, so a repeat in VASP isn't wholly independent.", "caveats": ["The potential feels no long-range field, and it sets where the ions near the interface end up, and so the interface's dipole. Melting eight pairs again in r²SCAN moved their mean barriers by up to 0.7 eV, and the standard errors leave that out.", "A stack has a gap if r²SCAN gives it over 0.3 eV at its one k-point. The others are averaged in, and the mean is unsound if they are the majority.", "The learned potential treated Dy as Y. DFT has Dy with its 4f shell in the core, so the edges leave out any 4f levels.", "By our own rule, a cell is partly crystallised if its cations' strongest Bragg peak is over half a perfect crystal's. Glassy ones have 0.15 to 0.4 of it, and some lie between.", "The hybrid's gaps of these glasses can miss those of real films by about 2 eV either way. Silica's is 9.9 eV against a measured 8.9 (Afanas'ev and Stesmans, 2000)."], "percent_of_stacks_with_a_gap": 100.0, "channel_gap_ev": 2.237, "values": {"electron_barrier_ev": 1.141, "hole_barrier_ev": 2.152, "insulator_gap_ev": 5.53, "density_g_cm3": 8.281, "optical_permittivity": 3.834}, "standard_errors_of_sampling": {"electron_barrier_ev": 0.099, "hole_barrier_ev": 0.078, "insulator_gap_ev": 0.078, "density_g_cm3": 0.058, "optical_permittivity": 0.02}, "standard_deviation_between_stacks_ev": 0.229, "with_the_glass_edges_from": {"r2scan": {"electron_barrier_ev": 0.577, "hole_barrier_ev": 1.154}, "hse06": {"electron_barrier_ev": 0.905, "hole_barrier_ev": 1.813}, "dielectric_dependent_pbe0_at_rest": {"electron_barrier_ev": 1.278, "hole_barrier_ev": 2.275}}, "partly_crystallised_but_counted_with_the_rest": {"stacks": "4 of 10", "cells_of_the_glass": "1 of 6"}, "definitions": "The barrier for holes is the channel's valence edge less the insulator's, and that for electrons is the insulator's conduction edge less the channel's. By our own rule, the glass's valence edge passes over one filled level for every 20 anions, which in oxides usually puts it 0.2 to 0.7 eV under the highest, and with nitrogen can put it further. Its conduction edge passes over up to as many empty levels that are spread over fewer than ten atoms.", "run_times": ["r²SCAN and HSE06 on the channel's crystal in our DFT code (8 atoms): 15 s on 16 vCPUs (AMD EPYC).", "melt, quench and vibrations of the glass with PET-MAD, 6 runs (97 atoms): 1,335 to 1,439 s each on 4 vCPUs (AMD EPYC).", "r²SCAN relaxation of the glass in our DFT code, 6 runs (97 atoms): 155 to 1,156 s each on 16 vCPUs (AMD EPYC, Intel Xeon).", "levels of the glass in our DFT code, once with HSE06 and twice with dielectric-dependent PBE0, 6 runs (97 atoms): 269 to 826 s each on 16 vCPUs (AMD EPYC, Intel Xeon).", "melt and quench of the insulator on the channel with PET-MAD, 10 runs (212 atoms): 507 to 1,205 s each on 16 vCPUs (AMD EPYC, Intel Xeon).", "r²SCAN relaxation of the stack in our DFT code, 10 runs (212 atoms): 209 to 507 s each on 16 vCPUs (AMD EPYC, Intel Xeon)."]}